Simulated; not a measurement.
{"formula": "BaAu2In", "space_group": "R-3m", "property": "optical response and colour of a metal", "method": {"name": "r²SCAN", "program": "dft", "known_error": "In our tests on 21 metals, its reflectance near 633 nm missed the measured one by 4 percentage points in the median, but by 19 to 28 in copper, TiN and AuAl₂, and in an earlier test by 38 in VN."}, "notes": ["The spectrum is that of independent particles, without local fields or spin–orbit coupling. The free electrons' damping isn't calculated, but taken as 0.1 eV. The transitions between bands are smeared by 0.1 eV, and their lifetimes, which would smooth peaks and dips, are left out.", "A reflectance is a flat surface's at normal incidence, and the colour is that of its mirror reflection in daylight. They and ε are means over polarisations. The film is free-standing and has that mean ε, and the sunlight is AM1.5G. The sphere is far smaller than the wavelength, and a value for a range is a mean over photon energy. The dip is the lowest clear local minimum from 390 to 750 nm, and its place is only rough.", "r²SCAN puts the filled d bands of Au too high, so any transitions from them begin too low, in a true metal by some tenths of an eV.", "The lowest plasmon is taken as the first energy at which ε₁ rises through zero with an ε₂ under 2, or under 5 if that zero is sharp. The strongest peak of energy loss can lie far higher."], "values": {"unscreened_plasma_energy_of_free_electrons_eV": 5.39, "least_unscreened_plasma_energy_over_polarisations_eV": 2.53, "polarisation_of_plasmon_and_onset": "across c", "lowest_plasmon_eV": 7.87, "interband_onset_eV": null, "reflectance_percent": {"450 nm": 38, "550 nm": 51, "633 nm": 62, "650 nm": 63}, "permittivity_at_633_nm": {"ε1": -6.0, "ε2": 7.9}, "dip_in_reflectance": {"wavelength_nm": 420, "reflectance_percent": 29}, "interband_ε2": {"0.5 eV": 57, "0.75 eV": 31, "1 eV": 18, "1.25 eV": 12, "1.5 eV": 8.7, "2 eV": 7.2, "3 eV": 6.0, "5 eV": 4.8}, "plasmonic_quality_−ε1/ε2_at_633_nm": 0.76, "colour_CIELAB": {"L*": 78, "a*": 4, "b*": 16, "C*": 16}, "sunlight_absorbed_by_an_opaque_piece_percent": 39, "daylight_through_a_10_nm_film_percent": 51, "width_of_hyperbolic_range_eV": 0.0, "absorption_of_a_small_sphere_in_water_um2_per_um3": {"400 to 700 nm": 30, "700 to 1350 nm": 4.9}, "mean_interband_ε2_from_800_to_2500_nm": 22}, "structure": {"cell": {"a": 4.79, "c": 16.804}, "sites": [["Ba", "3a", 0, 0, 0], ["Au", "6c", 0, 0, 0.2041], ["In", "3b", 0, 0, 0.5]], "relaxed_in": "r²SCAN", "starting_structure": "a guess, made by putting other elements into a known structure and scaling its cell"}, "ground_state": {"method": "r²SCAN", "program": "dft", "energy_above_hull_meV_per_atom": 79, "magnetic_order": "none"}, "notes_on_the_results": {"notes": ["The free electrons' plasma energy is 5.39 eV (6.4 across c and 2.5 along c). The plasmon is given for light polarised across c, where the crystal conducts best. That polarisation's ε₁ first rises through zero at 2.92 eV, but with an ε₂ of 5.3 that is too damped to count as a plasmon. The lowest zero that is sharp, or has little loss, is the plasmon at 7.87 eV. By axis, the lowest plasmons are: 7.87 eV (a zero at 2.92 eV is too damped) across c and none under 8 eV (a zero at 0.66 eV is too damped) along c.", "Up to 8 eV, the mean ε₂ of the transitions between bands has a local peak of 9.5 at 3.3 eV. For light polarised across c, the ε₂ of the transitions between bands is already over 1 at 0.3 eV, the lowest energy that is looked at, so no onset is given. A clear window, in which it stays under 1 just above the plasmon, is looked for only where the plasmon lies under 5 eV.", "At 633 nm, by axis, ε is −10 + 6.6i across c and 2.5 + 11i along c. Depending on the polarisation, it reflects 74% across c and 39% along c, a contrast of 35 points.", "Between 0.5 and 5 eV, a small sphere of it in water absorbs with its most prominent peak at 2.72 eV, where its cross-section for each volume is 45 μm² per μm³ and ε is −2.8 + 4.9i for the polarisation that absorbs most. By 5 eV that cross-section has risen further, to 78. The sphere's plasmon needs ε₁ near −3.5 and a small ε₂.", "From 4.13 eV to 7.34 eV, ε₁ is negative for one polarisation and positive for another, and that is the widest of several such stretches. But to count as hyperbolic it has to be larger in size than ε₂ in both, and no such range is 0.05 eV wide. Within that stretch it comes nearest at 5.18 eV, where ε is −1.6 + 4.3i across c and 1.9 + 5.3i along c.", "The remaining notes are on the crystal's structure and ground state.", "Another structure of this formula, one from Alexandria in space group Pnma, lies 36 meV per atom below the crystal."]}, "run_times": {"this_property": ["r²SCAN single point with independent-particle optics (4 atoms, 675 k-points, 67 bands, k·p interpolation between the k-points): 38 s on 4 vCPUs (AMD EPYC)."]}}